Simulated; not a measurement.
{"formula": "C8H12N12", "space_group": "P2_1/c", "property": "refractive index and optical absorption", "method": {"name": "r²SCAN+rVV10 by independent particles, moved to HSE06's gap, without excitons, local fields, phonons or spin–orbit coupling", "program": "dft", "known_error": "In our tests on three crystals of molecules or rare-gas atoms the refractive index was 6 to 9% too high, partly because their relaxed cells are denser than the measured ones."}, "notes": ["Local fields, which are strong in a molecule or a molecular ion, would lower the index most along its bonds, and can halve the birefringence.", "The onsets rest on HSE06's gap, which is too narrow in such crystals, and leave out excitons, which lower a real edge and so take back much of that error, or reverse it. In our two tests, that gap lay 0.3 and 0.4 eV above the measured edge of absorption.", "The remaining notes are on the crystal's structure and ground state.", "In a crystal of molecules, the gap in r²SCAN+rVV10 was typically 35 to 45% narrower than by G₀W₀ in our tests."], "values": {"refractive_index_at_long_wavelengths": 1.8, "electronic_permittivity": 3.24, "refractive_index_at_589_nm": 1.89, "refractive_index_at_589_nm_by_polarisation": {"nearly perpendicular to the ab plane": 1.69, "at 9° from a": 1.89, "along b": 2.07}, "birefringence_at_long_wavelengths": 0.271, "birefringence_at_589_nm": 0.376, "abbe_number": 9.7, "onset_of_direct_absorption_at_1_per_μm_eV": 3.27, "onset_above_band_gap_eV": 0.03, "onset_of_direct_absorption_at_10_per_μm_eV": 3.47, "direct_absorption_at_589_nm_per_μm": 0, "efficiency_of_an_ideal_solar_cell_0.5_μm_thick_by_direct_absorption_percent": 2.4}, "structure": {"cell": {"a": 8.57, "b": 7.904, "c": 9.912, "beta": 115.56}, "sites": [["C", "4e", 0.0546, 0.1762, 0.428], ["C", "4e", 0.3, 0.6172, 0.7449], ["C", "4e", 0.3235, 0.7312, 0.8718], ["C", "4e", 0.4514, 0.5282, 0.7438], ["H", "4e", 0.2402, 0.6903, 0.9237], ["H", "4e", 0.2849, 0.6396, 0.3322], ["H", "4e", 0.4127, 0.0544, 0.1468], ["H", "4e", 0.4576, 0.7316, 0.955], ["H", "4e", 0.4535, 0.1201, 0.7573], ["H", "4e", 0.5163, 0.0438, 0.3474], ["N", "4e", 0.0137, 0.6725, 0.6335], ["N", "4e", 0.0352, 0.5716, 0.0208], ["N", "4e", 0.0944, 0.0964, 0.8231], ["N", "4e", 0.1546, 0.5883, 0.6314], ["N", "4e", 0.2061, 0.1596, 0.4217], ["N", "4e", 0.226, 0.2001, 0.8568]], "relaxed_in": "r²SCAN+rVV10", "starting_structure": "a measured one from the Crystallography Open Database"}, "ground_state": {"method": "r²SCAN+rVV10", "program": "dft", "energy_above_hull_meV_per_atom": 395, "magnetic_order": "none"}, "notes_on_the_results": {"notes": ["Every transition is moved up by 1.08 eV, which makes the least direct gap 3.25 eV, as in HSE06. That is also its band gap, to within 0.02 eV.", "The transition across r²SCAN+rVV10's least direct gap, at Γ, is forbidden or nearly so: its Kane energy 2|p|²/m is under 0.01 eV. No transition at that point up to 3.0 eV higher has a mean Kane energy of 1 eV.", "Some polarisation reaches 1 per μm at 3.26 eV, and at 3.96 eV all of them do, a spread of 0.70 eV. The first polarisation lies along b and the last at 48° from c, 90° apart.", "Up to 10 eV, the mean ε₂, smoothed by 0.1 eV, has 6 peaks, of which the lowest in energy and the most prominent are 7.4 at 3.6 eV, 2.9 at 4.3 eV, 3.0 at 6.6 eV and 2.4 at 8.0 eV.", "The remaining notes are on the crystal's structure and ground state.", "Its volume ends 5% smaller than in the measured structure from which it began. The calculation leaves out thermal and zero-point expansion."]}, "run_times": {"this_property": ["HSE06 single point with band energies (64 atoms, 20 k-points, bands at 7 k-points): 26 s on 32 vCPUs (AMD EPYC).", "r²SCAN+rVV10 single point with independent-particle optics (64 atoms, 30 k-points, 254 bands, k·p interpolation between the k-points): 46 s on 16 vCPUs (AMD EPYC).", "r²SCAN+rVV10 single point with independent-particle optics (64 atoms, 30 k-points, 1 k-point for the optics, 82 empty bands): 29 s on 16 vCPUs (AMD EPYC).", "Together these used 34 vCPU-minutes."]}}